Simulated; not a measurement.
{"material": "amorphous H₃₄Si₃₄N₃₂ at 2.326 g/cm³", "family": "covalent amorphous films", "design": {"base": "Si", "second": "H", "second_percent": 34, "third": "N", "third_percent": 32, "fourth": null, "fourth_percent": 0, "packing": 92}, "nominal_atomic_percent": {"H": 34.0, "N": 32.0, "Si": 34.0}, "method": "One cell of this glass, which learned potentials quenched from the melt and DFT then relaxed. One cell's values scatter about the glass's. Springs hindered gas molecules from forming while it was hot, and where there is Si they also hinder any O from bonding to C or H. The density is an input. So fast a quench leaves far more dangling bonds than a real film has, and the composition may really crystallise or unmix. VASP then calculated the cells in r²SCAN+rVV10 at one k-point, without spin. A cell counts as relaxed if no force is over 0.15 eV/Å. A learned potential proposes how the ions follow a strain or a field, and directions in which it slides are pinned. That can leave one cell's modulus a fifth too high. The moduli are Voigt's averages, an upper bound. Neighbours are counted within 0.4 Å of the sum of their covalent radii but not across four-membered rings, and their means are over the atoms other than hydrogen. The mean bond length averages each kind of bond's median, and leaves out bonds to hydrogen. The formation energy is from the elements' crystals and molecules, whose runs had their own cutoff and k-meshes, with no correction. The electrons' responses are plain r²SCAN's. The spectrum is of independent electrons on a finer mesh, with the empty bands raised by HSE06's shift. The index is at 633 nm, from ε∞ in a finite field, with that spectrum's dispersion. A defect's absorption can pull a cell's index below √ε∞.", "check_against_measurements": {"summary": "Against measurements on deposited films, at their measured densities, this method's mean error, and its root-mean-square error in a change, were: Young's modulus 15% high and 31% (9 cases, and 4 with no value); index 31% high and 76% (10 cases, and 7 with no value); dielectric constant κ 4% low and 23% (13 cases, and 1 with no value). Over amorphous materials of all sorts, they were 1% high and 2% for 50 bond lengths, and 1% high and 13% for 53 coordination numbers. The index did no better than predicting no change. No formation energy or thermal conductivity was compared.", "properties": {"Young's modulus": {"bar": "missed, with an error in a change of 31%, against a bar of 22% and 143% for predicting no change", "least_change_taken_as_resolved": "37%"}, "dielectric constant κ": {"bar": "missed, with an error in a change of 23%, against a bar of 15% and 40% for predicting no change", "least_change_taken_as_resolved": "27%"}, "mean bond length": {"bar": "missed, with an error in a change of 2.7% among films, against a bar of 2% and 22% for predicting no change", "least_change_taken_as_resolved": "4%"}, "mean coordination number": {"bar": "missed, with an error in a change of 13% (15% among films), against a bar of 10% and 69% for predicting no change", "least_change_taken_as_resolved": "17%"}}, "failed": {"refractive index": "an error in a change of 76%, against a bar of 3.5% and 18% for predicting no change"}}, "atoms_in_the_cell": {"H": 45, "N": 41, "Si": 45}, "density_g_per_cm3": 2.326, "youngs_modulus_gpa": 112.831, "mean_coordination": 3.523, "mean_bond_length_angstrom": 1.762, "formation_energy_ev_per_atom": -0.583, "pressure_gpa": 2.477, "bulk_modulus_gpa": 80.182, "shear_modulus_gpa": 44.581, "failures": [], "structure_from_the_learned_potential": {"cubic_cell_side_angstrom": 11.037, "positions_angstrom": {"H": [[7.141, 8.624, 1.532], [9.265, 9.976, 2.002], [2.672, 2.116, 4.418], [7.665, 8.525, 5.823], [6.912, 10.656, 2.688], [3.332, 0.163, 3.271], [5.596, 6.872, 10.752], [9.347, 6.37, 7.994], [6.737, 10.412, 5.023], [2.301, 0.948, 0.262], [4.851, 9.178, 4.018], [2.753, 9.191, 3.228], [3.161, 4.073, 4.087], [8.302, 9.718, 8.706], [1.9, 1.634, 9.087], [4.026, 3.495, 6.354], [3.708, 7.083, 3.434], [0.168, 9.33, 0.919], [0.008, 0.679, 2.854], [8.806, 6.688, 4.796], [4.393, 0.05, 1.555], [8.396, 4.615, 5.375], [8.889, 9.011, 10.925], [5.13, 10.043, 10.863], [0.62, 7.79, 10.193], [6.201, 9.01, 7.796], [6.554, 0.136, 9.208], [10.726, 10.589, 9.73], [7.802, 0.331, 0.29], [9.976, 9.997, 7.518], [10.753, 0.384, 0.486], [2.171, 10.29, 1.2], [4.239, 8.925, 1.376], [6.65, 8.78, 10.119], [7.791, 5.315, 3.248], [1.514, 2.385, 6.224], [2.314, 9.721, 10.235], [10.556, 7.533, 5.485], [6.058, 6.224, 1.722], [8.066, 1.448, 8.686], [7.787, 6.845, 0.037], [0.124, 6.294, 8.279], [5.022, 4.967, 5.93], [8.157, 8.799, 3.682], [1.262, 3.831, 4.13]], "N": [[2.192, 3.576, 10.648], [3.299, 0.035, 5.841], [4.867, 6.039, 8.446], [2.696, 6.15, 10.235], [7.875, 2.92, 3.789], [8.985, 3.612, 7.668], [9.565, 7.427, 1.799], [1.956, 7.642, 1.434], [0.893, 3.843, 8.203], [7.503, 1.701, 6.195], [4.095, 10.692, 8.599], [0.684, 2.716, 1.353], [1.197, 6.453, 3.832], [3.149, 5.168, 1.79], [5.498, 4.16, 3.176], [2.395, 6.01, 7.167], [10.074, 2.569, 5.331], [10.682, 1.453, 7.872], [5.98, 2.978, 8.309], [2.959, 8.16, 8.256], [10.909, 5.101, 5.958], [8.998, 0.209, 4.295], [4.903, 1.568, 10.576], [6.314, 1.783, 1.91], [3.604, 2.497, 1.883], [0.335, 5.569, 0.643], [10.079, 3.578, 10.142], [8.708, 4.731, 1.154], [11.034, 9.189, 3.591], [1.846, 8.631, 5.61], [6.276, 6.921, 4.186], [1.474, 10.368, 7.822], [5.304, 1.561, 4.463], [4.407, 7.437, 6.032], [4.959, 4.376, 10.64], [9.115, 2.09, 1.706], [7.389, 2.861, 10.667], [7.051, 6.247, 6.795], [10.123, 4.77, 3.148], [0.523, 0.175, 5.435], [7.479, 5.339, 9.575]], "Si": [[3.378, 4.84, 0.078], [7.719, 10.187, 3.814], [2.262, 2.284, 0.844], [5.226, 0.023, 9.818], [0.622, 7.924, 4.622], [3.233, 6.535, 8.672], [2.807, 7.628, 6.618], [5.344, 6.098, 6.783], [5.8, 5.711, 9.878], [2.296, 3.035, 8.86], [7.546, 7.115, 5.394], [9.52, 4.082, 6.094], [10.908, 10.828, 8.296], [10.344, 8.93, 2.03], [10.623, 10.753, 4.128], [8.621, 1.819, 4.884], [5.79, 2.95, 10.034], [3.842, 3.961, 2.809], [4.807, 1.408, 1.249], [6.242, 2.619, 3.406], [4.843, 7.774, 4.45], [10.619, 1.44, 1.486], [2.823, 9.109, 1.762], [4.289, 0.553, 7.169], [8.232, 8.002, 0.755], [0.226, 1.701, 6.233], [0.372, 4.966, 4.293], [2.704, 9.721, 8.826], [6.396, 5.642, 3.026], [8.922, 3.636, 2.552], [7.671, 1.681, 0.856], [2.414, 6.496, 2.611], [7.928, 6.492, 8.299], [3.622, 1.004, 4.427], [0.419, 3.935, 0.101], [6.102, 0.797, 5.825], [1.806, 10.296, 6.141], [1.338, 6.865, 0.025], [7.265, 8.673, 8.772], [0.834, 5.363, 7.383], [10.393, 3.04, 8.531], [8.436, 4.21, 10.567], [7.603, 2.472, 7.75], [9.98, 5.77, 1.708], [4.318, 2.806, 7.612]]}}, "structure_relaxed_by_dft": {"cubic_cell_side_angstrom": 11.037, "positions_angstrom": {"H": [[7.254, 8.797, 1.429], [9.396, 9.878, 1.697], [2.694, 1.992, 4.302], [7.72, 8.578, 5.725], [7.847, 10.726, 1.958], [3.703, 11.001, 3.302], [5.522, 6.875, 10.78], [9.338, 6.495, 8.21], [6.559, 10.343, 5.708], [2.268, 0.876, 0.273], [6.453, 10.518, 3.702], [2.913, 9.128, 3.14], [3.069, 4.01, 4.097], [8.131, 9.677, 8.506], [1.847, 1.629, 9.041], [3.948, 3.658, 6.427], [3.625, 7.011, 3.344], [0.244, 9.202, 0.718], [1.531, 0.163, 3.397], [8.833, 6.65, 4.807], [4.332, 11.003, 1.479], [8.328, 4.639, 5.38], [8.954, 8.738, 10.687], [5.116, 10.03, 10.831], [0.516, 7.665, 10.143], [5.917, 8.882, 8.02], [6.462, 0.135, 9.122], [10.704, 10.673, 9.79], [7.743, 0.4, 0.142], [9.851, 10.03, 7.605], [10.586, 0.423, 0.531], [2.12, 10.215, 1.155], [4.167, 8.853, 1.099], [6.694, 8.889, 10.261], [7.701, 5.283, 3.261], [1.451, 2.402, 6.216], [2.231, 9.669, 10.249], [10.486, 7.627, 5.396], [5.888, 6.235, 1.843], [8.015, 1.554, 8.786], [7.625, 6.805, 0.22], [0.046, 6.327, 8.237], [5.136, 4.924, 5.992], [8.208, 8.907, 3.478], [1.245, 3.856, 4.13]], "N": [[2.108, 3.496, 10.682], [3.234, 0.044, 5.886], [4.832, 6.028, 8.44], [2.621, 6.081, 10.205], [7.82, 2.915, 3.854], [8.934, 3.648, 7.68], [9.599, 7.403, 1.752], [1.921, 7.573, 1.39], [0.827, 3.877, 8.228], [7.492, 1.681, 6.258], [3.977, 10.757, 8.624], [0.597, 2.604, 1.407], [1.138, 6.468, 3.819], [3.054, 5.088, 1.788], [5.431, 4.114, 3.21], [2.346, 6.036, 7.155], [10.012, 2.589, 5.364], [10.645, 1.482, 7.891], [5.896, 2.987, 8.334], [2.953, 8.17, 8.247], [10.86, 5.107, 5.957], [9.031, 0.232, 4.239], [4.888, 1.548, 10.608], [6.247, 1.731, 1.979], [3.548, 2.438, 1.898], [0.284, 5.482, 0.672], [9.998, 3.543, 10.174], [8.653, 4.733, 1.193], [0.085, 9.226, 3.437], [1.809, 8.649, 5.6], [6.268, 6.894, 4.298], [1.382, 10.351, 7.836], [5.301, 1.547, 4.615], [4.403, 7.414, 6.014], [4.868, 4.364, 10.633], [9.051, 2.123, 1.715], [7.283, 2.895, 10.76], [7.08, 6.338, 6.855], [10.065, 4.75, 3.179], [0.385, 0.154, 5.478], [7.413, 5.326, 9.613]], "Si": [[3.28, 4.784, 0.091], [7.883, 10.346, 3.375], [2.167, 2.192, 0.907], [5.16, 0.032, 9.802], [0.58, 8.006, 4.548], [3.189, 6.532, 8.662], [2.801, 7.65, 6.58], [5.362, 6.135, 6.775], [5.72, 5.708, 9.899], [2.205, 3.053, 8.898], [7.586, 7.136, 5.396], [9.46, 4.09, 6.088], [10.834, 10.855, 8.33], [10.472, 8.893, 1.904], [0.018, 10.999, 3.752], [8.603, 1.726, 4.893], [5.729, 2.948, 10.072], [3.777, 3.909, 2.822], [4.759, 1.345, 1.284], [6.196, 2.568, 3.501], [4.971, 8.088, 4.514], [10.529, 1.26, 1.76], [2.817, 9.041, 1.68], [4.193, 0.64, 7.194], [8.273, 7.985, 0.738], [0.16, 1.68, 6.222], [0.331, 4.984, 4.294], [2.622, 9.72, 8.831], [6.296, 5.634, 3.128], [8.845, 3.619, 2.598], [7.617, 1.656, 0.907], [2.407, 6.481, 2.62], [7.883, 6.511, 8.39], [3.659, 0.893, 4.418], [0.317, 3.827, 0.199], [6.114, 0.696, 5.946], [1.703, 10.321, 6.137], [1.256, 6.784, 0.017], [7.122, 8.663, 8.864], [0.783, 5.385, 7.37], [10.324, 3.05, 8.557], [8.366, 4.19, 10.627], [7.551, 2.498, 7.761], [9.942, 5.744, 1.735], [4.234, 2.889, 7.644]]}}, "run_times": ["melt and quenches on learned NEPs in LAMMPS, and an anneal on PET-MAD-S 1.6, 6 runs (130 to 131 atoms): 3,680 to 7,688 s each on 4 vCPUs (AMD EPYC, Intel Xeon).", "r²SCAN+rVV10 relaxation in VASP, 6 runs (130 to 131 atoms): 403 to 1,788 s each on 16 vCPUs (AMD EPYC, Intel Xeon).", "r²SCAN response to a field in VASP, 4 runs (130 to 131 atoms): 883 to 1,765 s each on 16 vCPUs (AMD EPYC).", "r²SCAN+rVV10 force constants in VASP, 3 runs (130 to 131 atoms): 649 to 857 s each on 16 vCPUs (AMD EPYC, Intel Xeon).", "r²SCAN+rVV10 elastic constants in VASP, 6 runs (130 to 131 atoms): 666 to 2,318 s each on 16 vCPUs (AMD EPYC, Intel Xeon).", "HSE06 levels in VASP, 4 runs (130 to 131 atoms): 73 to 127 s each on 16 vCPUs (AMD EPYC, Intel Xeon).", "r²SCAN optical spectrum in VASP, 4 runs (130 to 131 atoms): 494 to 860 s each on 16 vCPUs (AMD EPYC, Intel Xeon).", "r²SCAN+rVV10 force constants in VASP, with no result: 322 s on 16 vCPUs (Intel Xeon)."]}